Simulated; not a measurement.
{"formula": "Sr6Zn5In", "space_group": "Cmmm", "property": "orbital make-up of the electronic states", "method": {"name": "r²SCAN, with Löwdin's projections of the states", "program": "our DFT code", "known_error": "In our tests on 61 crystals, our DFT code and VASP agreed within 0.05 eV on a centre and 1 point on a share nine times in ten, but another choice of orbitals often changes a share by 10 to 60% of itself, and typically moves a centre by 0.1 eV, or by 0.3 for an early metal's d and 0.7 for a metal's p."}, "notes": ["Our DFT code projects the states on free atoms' orbitals, made orthogonal by Löwdin's method, and our own script averages over energy, so counts and shares are approximate.", "A shell's centre is the mean energy of the middle 80% of its filled states, over all its element's atoms, and its marks are the means around their 10% and 90% points. Its count includes its share of the bonds, so a formally empty shell has one too.", "In our tests against measurement (in arXiv:1505.05245 and arXiv:2007.11150), r²SCAN put the d states of Zn and Cd 1.6 to 3.2 eV too high.", "Energies are from the Fermi level, and states are counted down to −17 eV. A shell may have gaps between its marks, so its centre is a mean and needn't be a level. Weight in a distant band can pull a mark far out, and the centre too.", "Densities of states are of both spins, and are converged to about 5%, except beside narrow peaks and in dips. Those at the Fermi level are averaged over about 0.1 eV, so beside a steep edge they take in its tail.", "The rest of the states lies in shells that aren't named, such as most elements' outer s, or in no orbital, as between the atoms. Most metals' empty p shells aren't projected on, so their neighbours' counts and shares take in part of that weight.", "The empty d shell of Sr is projected on for the shares, and not for the counts.", "The d shell of Sr is wide enough to take in part of the neighbours' states, so its weight at the Fermi level can be too high.", "These states are calculated without spin–orbit coupling, which would split In 5p."], "structure": {"cell": {"a": 5.512, "b": 16.554, "c": 7.921}, "sites": [["Sr", "4k", 0, 0, 0.2417], ["Sr", "8n", 0, 0.3311, 0.2468], ["Zn", "2b", 0.5, 0, 0], ["Zn", "4i", 0, 0.1672, 0], ["Zn", "4j", 0, 0.1602, 0.5], ["In", "2c", 0.5, 0, 0.5]], "relaxed_in": "r²SCAN", "starting_structure": "a calculated one from the Alexandria database"}, "values": {"filled_shells": {"Zn 3d": {"electrons_per_atom": 10.0, "centre_eV": -7.19, "lower_mark_eV": -7.3, "upper_mark_eV": -7.1}, "In 5s": {"electrons_per_atom": 1.7, "centre_eV": -5.08, "lower_mark_eV": -6.0, "upper_mark_eV": -3.1}, "In 5p": {"electrons_per_atom": 3.4, "centre_eV": -1.01, "lower_mark_eV": -3.1, "upper_mark_eV": -0.3}}, "states_at_the_fermi_level_per_eV_per_atom": 0.67, "mean_states_per_eV_per_atom_in_ranges_from_the_fermi_level": {"−1.5 to 0 eV": 0.63, "−0.3 to 0 eV": 0.66, "0 to 0.3 eV": 0.59, "0 to 1.5 eV": 0.55}, "shares_at_the_fermi_level_percent": {"Sr 4d": 53, "In 5p": 14, "In 5s": 1, "the rest": 33}, "states_at_the_fermi_level_per_eV_per_atom_of_its_element": {"Sr 4d": 0.7, "Zn 3d": 0.005, "In 5s": 0.043, "In 5p": 1.1}}, "ground_state": {"method": "r²SCAN", "program": "our DFT code", "energy_above_hull_meV_per_atom": 46, "magnetic_order": "none"}, "notes_on_the_results": {"notes": ["Within 1.5 eV of the Fermi level the density of states, per eV and atom and averaged over about 0.1 eV, is highest (0.99) at −0.60 eV. It stays above half of that from −1.08 to +0.97 eV. Within 1.5 eV of the Fermi level it is lowest (0.25) at the lower end of that range."]}, "run_times": {"this_property": ["Our DFT code, r²SCAN single point with density of states, 2 runs (12 atoms, 245 k-points, 1,521-point k-mesh for the density of states): 34 to 45 s each on 16 vCPUs (AMD EPYC).", "Of these, the runs added for the analysis of the shells (methods run: r²SCAN) used 12 vCPU-minutes.", "Of these, the runs added for the analysis of the Fermi level (methods run: r²SCAN) used 9.1 vCPU-minutes.", "A calculation may also rest on runs that weren't added for it."]}}